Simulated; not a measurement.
{"formula": "La3CuSiSe7", "space_group": "P6_3", "property": "point defect", "of": {"defect": "Cr on Cu's site"}, "method": {"name": "HSE06 supercell at one k-point, with the atoms held where r²SCAN+rVV10 left them after a search in PBEsol, and corrected for its size", "program": "VASP 6.6.1, with our DFT code for the band gap and the permittivities, and pydefect 0.10.1 for the correction", "known_error": "Twelve levels of V to Ni in five semiconductors, none an oxide or halide, lay 0.2 eV too near the valence band on average and up to 0.75."}, "notes": ["Charges from +3 to −1 were calculated, in a supercell of 48 atoms whose images lie 10.7 Å apart. There, at one mean-value k-point, away from Γ, VASP relaxed 29 defect structures with PBEsol, and then, with r²SCAN+rVV10, the best at each charge that the defect held. A relaxation stops, often at its first step in the second functional, once it is predicted to gain under 4 meV more in the first or 8 meV in the second, and that gain is counted. One that runs out of steps may have up to 50 meV left. The size correction (after Kumagai and Oba) uses a static permittivity of 14.6 to 15.7 by axis.", "VASP then ran HSE06 on four of the defect's structures and on the perfect cell, with the atoms held. Those are the states that were stable in r²SCAN or might become so, with any other spin that lay lowest in PBEsol but that neither of the two could hold, and the hybrid hasn't tested any other charge. The valence-band top is the perfect cell's highest level, moved by r²SCAN's step from its k-point to the true top, and the gap of 2.3 eV is HSE06's by our DFT code.", "Only the nearest neighbours are listed, so longer bonds may be left out.", "The remaining notes are on the crystal's structure and ground state.", "r²SCAN+rVV10 puts Cu's and Ag's filled d levels too high, so such a compound's gap is typically 0.6 to 1.1 eV too narrow, and can close."], "caution": "Some of these results are doubtful; see the notes after them.", "values": {"host_band_gap_eV": 2.27, "stable_charges": [2, 1, 0], "transition_levels": [{"charges": "+2/+1", "above_valence_band_eV": 0.76, "below_conduction_band_eV": 1.51}, {"charges": "+1/0", "above_valence_band_eV": 1.44, "below_conduction_band_eV": 0.84}]}, "structure": {"cell": {"a": 10.713, "c": 6.099}, "sites": [["La", "6c", 0.1281, 0.3565, 0], ["Cu", "2a", 0, 0, 0.4748], ["Si", "2b", "1/3", "2/3", 0.5874], ["Se", "2b", "1/3", "2/3", 0.2191], ["Se", "6c", 0.0899, 0.2516, 0.4855], ["Se", "6c", 0.1079, 0.5837, 0.7292]], "relaxed_in": "r²SCAN+rVV10", "starting_structure": "a calculated one from the Materials Project"}, "ground_state": {"method": "r²SCAN+rVV10", "program": "our DFT code", "energy_above_hull_meV_per_atom": 0, "magnetic_order": "none"}, "notes_on_the_results": {"notes": ["As the Fermi level rises through the gap, the defect's charge goes from +2 to +1, then 0. (+2/+1) lies 0.76 eV above the valence-band top and 1.51 eV below the conduction-band bottom. (+1/0) lies 1.44 eV above the valence-band top and 0.84 eV below the conduction-band bottom. No negative state was found to be stable in the gap.", "Counting from the valence-band top, the study from r²SCAN+rVV10's energies, in the same gap, has (+2/+1) at 0.96 eV; (+1/0) at 1.36 eV.", "At a charge of +2, with three unpaired electrons and 90% of the atoms' spin on one Cr, it has 6 Se at 2.56 to 2.77 Å and 1 Cu at 2.62 Å, where Cu had 3 Se at 2.37 Å, and lies 1.4 Å off the site, and one Cu atom has moved 0.9 Å away from the defect's site. At a charge of +1, with four unpaired electrons and 95% of the atoms' spin on one Cr, it has 5 Se at 2.58 to 2.86 Å and 1 Cu at 2.59 Å, where Cu had 3 Se at 2.37 Å, and lies 1.2 Å off the site. At a charge of 0, with five unpaired electrons and 92% of the atoms' spin on one Cr, it has 3 Se at 2.53 Å and 1 Cu at 2.75 Å, where Cu had 3 Se at 2.37 Å, and lies 0.5 Å off the site.", "In HSE06 some of the charge is in a band at a charge of −1, so that state is left out.", "Where Cr has a partly filled d or f shell, its levels are less sure, since its structures and spins come from semilocal functionals, and a hybrid too can misplace such a shell. Much of the conduction-band bottom lies on La, whose 4f levels r²SCAN+rVV10 misplaces, so the defect's levels are less sure than usual."]}, "run_times": {"this_property": ["Our DFT code, r²SCAN single point (24 atoms, 36 k-points): 43 s on 4 vCPUs (AMD EPYC).", "Our DFT code, r²SCAN single point (24 atoms, 96 k-points): 17 s on 16 vCPUs (AMD EPYC).", "Our DFT code, r²SCAN single point with band energies, 2 runs (24 atoms, 36 k-points): 35 s (bands at 37 k-points) and 36 s (bands at 27 k-points) on 16 vCPUs (AMD EPYC).", "Our DFT code, HSE06 single point with band energies (24 atoms, 36 k-points, bands at 3 k-points): 6.8 min on 32 vCPUs (AMD EPYC).", "Our DFT code, r²SCAN single point with band energies (24 atoms, 45 k-points, bands at 4 k-points): 44 s on 4 vCPUs (AMD EPYC).", "Our DFT code, r²SCAN DFPT Γ-point phonons, permittivity and Born charges with their ground state (24 atoms, 45 k-points, further k-points of its own for the field's response): 3.4 min on 16 vCPUs (AMD EPYC).", "pydefect, finite-size charge corrections, 32 runs: 2 to 3 s each on 4 vCPUs (AMD EPYC), summing to 73 s.", "Its runs, timed or not, include those on the perfect crystal, and the semilocal search for the defect's structures."]}}